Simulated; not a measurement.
{"material": "amorphous Ta₃₁Te₆₉ oxide", "nominal_atomic_percent": {"O": 68.3, "Ta": 9.83, "Te": 21.87}, "how_its_cells_were_made": "The learned potential PET-MAD-S 1.6 cooled 6 melts of about 101 atoms (starting temperature 3700 to 4400 K) at 81 to 96 K/ps, with its pressure corrected to DFT's, to 45% of their starting temperature, and then to 300 K in a few ps. VASP, in r²SCAN+rVV10 without spin, then relaxed each glass's atoms and volume at 0 K. Springs kept the hot anions from pairing. So fast a quench leaves more disorder than a real glass has, and the composition may really crystallise or unmix.", "cell": "Number 5 of 6. One cell's values scatter about the glass's.", "atoms_in_the_cell": {"O": 69, "Ta": 10, "Te": 22}, "structure": {"method": "A learned potential's quench, last relaxed in r²SCAN+rVV10 by our DFT code.", "cubic_cell_side_angstrom": 11.655, "positions_angstrom": {"O": [[2.95, 3.04, 2.96], [5.41, 2.68, 0.82], [8.17, 2.76, 7.48], [0.66, 11.32, 3.84], [1.38, 1.3, 5.58], [1.6, 10.71, 7.69], [9.41, 11.55, 3.87], [6.49, 8.04, 7.18], [7.15, 1.26, 2.49], [10.3, 2.03, 5.6], [8.85, 0.52, 10.5], [9.56, 1.63, 1.61], [3.81, 3.33, 10.4], [4.2, 5.26, 2.1], [4.86, 0.2, 1.92], [4.51, 3.98, 6.54], [5.91, 3.95, 8.75], [5.09, 0.31, 9.01], [2.42, 9.71, 4.66], [5.69, 1.73, 6.54], [8.17, 10.78, 1.12], [2.93, 5.73, 4.46], [8.34, 3.9, 2.63], [2.48, 0.24, 10.02], [9.35, 4.86, 5.06], [1.48, 7.82, 6.19], [1.19, 7.5, 3.31], [2.03, 5.23, 10.54], [1.04, 2.92, 9.68], [7.68, 11.64, 8.08], [4.25, 7.96, 5.65], [3.86, 9.63, 8.78], [11.26, 10.75, 6.08], [10.58, 3.09, 3.35], [11.52, 8.25, 9.4], [3.05, 0.66, 3.83], [10.81, 5.82, 10.38], [3.85, 7.94, 2.97], [6.8, 8.59, 4.55], [6.86, 3.35, 4.81], [3.51, 11.61, 6.42], [10.77, 3.9, 7.38], [0.24, 5.52, 5.76], [10.94, 10.7, 1.72], [1.07, 6.15, 8.38], [4.11, 10.04, 11.48], [6.23, 8.88, 1.71], [6.62, 4.95, 11.14], [9.94, 10.07, 8.26], [4.41, 6.84, 9.01], [9.66, 6.06, 1.2], [10.3, 10.01, 11.03], [11.28, 5.39, 2.8], [4.47, 7.38, 0.31], [4.96, 10.46, 4.15], [11.32, 1.02, 11.22], [7.03, 5.28, 6.37], [2.31, 8.01, 10.38], [2.34, 0.21, 1.06], [1.08, 3.5, 4.61], [3.12, 1.98, 7.94], [9.18, 3.98, 11.58], [6.16, 8.44, 9.95], [0.66, 7.05, 0.63], [8.94, 8.93, 2.93], [6.86, 1.96, 10.19], [0.05, 3.52, 0.82], [8.75, 4.83, 9.02], [10.49, 1.08, 8.11]], "Ta": [[9.67, 11.61, 0.45], [5.78, 3.44, 10.63], [3.41, 11.43, 8.36], [2.62, 7.64, 4.61], [0.84, 6.74, 10.35], [6.42, 3.53, 6.97], [10.06, 4.18, 1.7], [10.93, 3.72, 5.37], [4.13, 8.46, 10.31], [1.52, 11.07, 5.82]], "Te": [[5.61, 9.26, 5.82], [1.03, 2.19, 11.53], [7.04, 0.06, 9.81], [11.39, 10.13, 9.52], [0.04, 6.87, 6.98], [6.28, 7.0, 8.72], [3.76, 0.25, 11.51], [5.25, 7.13, 1.97], [9.63, 11.54, 6.98], [11.21, 7.17, 2.15], [7.37, 9.92, 2.83], [3.5, 10.64, 3.0], [2.5, 4.9, 2.79], [2.56, 4.0, 9.14], [10.73, 10.23, 3.51], [7.58, 5.06, 4.49], [5.44, 1.96, 2.53], [1.37, 1.78, 3.65], [9.66, 3.04, 8.63], [8.88, 1.88, 3.41], [3.86, 2.18, 6.18], [8.92, 5.67, 10.74]]}}, "density": {"method": "The volume that VASP's r²SCAN+rVV10 gave after the learned potential's quench.", "known_error": "It was 4% from the measured density (root mean square) in 45 oxide glasses and dense films.", "g_per_cm3": 6.0}, "thermal_conductivity": {"method": "Calculated by the harmonic theory of Allen and Feldman, in r²SCAN+rVV10 without spin, by our plane-wave PAW DFT code. That relaxed the cell's atoms again at its volume, to 0.003 eV/Å, and found its force constants by perturbation theory, at 500 eV and Γ. They were interpolated to 4×4×4 wavevectors, with the long-ranged forces of the Born charges. A mode's diffusivity sums its couplings to the others by the heat flux, and we gave that sum's delta function a Gaussian's standard deviation of 0.97 meV, which is four spacings of the lower half of the modes. The modes have Bose–Einstein statistics, and the structure is frozen at every temperature. Anharmonicity, the long free paths of sound waves, any electrons' heat and a film's interfaces are left out.", "known_error": "It usually reads low, and it failed its check on films. For about 55 bulk oxide glasses at room temperature, it gave a median 0.8 of the measured value, and 0.65 to 1.1 for eight in ten. About a quarter of those were measured as diffusivities, which we multiplied by our own heat capacities. For 19 oxide and nitride films the median was 0.8 too, but that range was 0.5 to 1.6, and it predicted the changes between one laboratory's films no better than assuming none. In–Zn and In–Ga–Zn oxides read 0.45 to 0.75, and no oxide of Hf or Zr could be checked. Other temperatures are nearly unchecked, and the cold values can be much lower still, as Si₃N₄'s was at 100 K.", "at_300_k_w_per_m_k": 0.519, "along_x_y_and_z_at_300_k_w_per_m_k": [0.541, 0.475, 0.542], "by_temperature_w_per_m_k": {"100 K": 0.291, "150 K": 0.38, "200 K": 0.442, "250 K": 0.487, "300 K": 0.519, "400 K": 0.561, "500 K": 0.585, "600 K": 0.6}}, "dielectric_response": {"method": "Perturbation theory in r²SCAN+rVV10 by our DFT code, on a shifted 2×2×2 mesh, with the ions' part from the harmonic modes at Γ. One soft mode can dominate that part in a cell.", "known_error": "These weren't themselves checked against measurements. In 356 oxide cells both constants were a median 2% above those of a method in VASP, whose static constant erred by about 25% against measured oxides. That one was 1.6 to 1.8 times too high for five of nine films with much La or Zr, and only 0.4 to 0.6 of the four highest measured constants, those of Nb₂O₅, SrTa₂O₆, LaLuO₃ and a bismuth borate.", "electronic_dielectric_constant": 4.36, "static_dielectric_constant": 24.9, "mean_born_charges_e": {"O": -2.32, "Ta": 6.43, "Te": 4.35}}, "run_times": ["r²SCAN+rVV10 relaxation, perturbation theory with a field and Allen–Feldman sums in our DFT code (101 atoms): 1,338 s on 16 vCPUs (AMD EPYC)."]}